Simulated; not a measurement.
{"formula": "SrFe2Ga3", "space_group": "Cmcm", "property": "magnetocrystalline anisotropy and orbital moments", "method": {"name": "r²SCAN with spin–orbit coupling, in the projected form, by second variation, summed by tetrahedra, without the spins' canting", "program": "dft", "known_error": "On 20 ferromagnetic metals in our tests, given their measured structures and orders, it had the measured easy direction for 16 and the anisotropy constant within a factor of two for 10, but another order can reverse its sign. r²SCAN has no unique form for spins that can tilt. On 60 random magnets with small cells, in the DFT code but with smearing, older PAW data and coarser k-meshes, the spin–orbit part in its multicollinear form, which we trust less, differed from the projected form's by a median of 21%, and had the other sign for 6."}, "notes": ["The anisotropy is for 0 K, and includes the dipolar energy. We haven't tested the orbital moments against measurements.", "The remaining notes are on the crystal's structure and ground state.", "r²SCAN puts the magnetic metals Cr, Fe and Co too low in energy beside many of their compounds, so one that has been made can seem unstable, most of all where that element is among its competing phases.", "r²SCAN can give a metal moments that are too large, or that the real one lacks, and can choose the wrong order."], "structure": {"cell": {"a": 10.342, "b": 8.251, "c": 5.109}, "sites": [["Sr", "4c", 0, 0.1701, 0.25], ["Fe", "8e", 0.2943, 0, 0], ["Ga", "4c", 0, 0.5627, 0.25], ["Ga", "8g", 0.2, 0.7695, 0.25]], "relaxed_in": "r²SCAN", "starting_structure": "a calculated one from the Alexandria database"}, "values": {"anisotropy_constant_MJ_per_m3": 0.046, "anisotropy_energy_meV_per_magnetic_atom": 0.016, "easy_axis": "c", "hard_axis": "b", "direction_is_clear_of_the_k_point_error": false, "orbital_moments_μB": {"spins along c": {"Fe": 0.066}, "spins along a": {"Fe": 0.057}}}, "ground_state": {"method": "r²SCAN", "program": "dft", "energy_above_hull_meV_per_atom": 104, "magnetic_order": "antiferromagnetic"}, "notes_on_the_results": {"notes": ["In the calculated order, spins are parallel out to 2.55 Å, and opposed in all of the Fe–Fe pairs at 4.23 Å and in all at 4.25 Å. The real crystal's pattern can be another.", "Spin–orbit coupling is added to the collinear state by second variation. In r²SCAN the spin moments within atomic spheres are Fe ±2.65 μB.", "The easiest direction comes out as c. Spins along a cost 0.0157 meV per magnetic atom more, and along b, the hardest, 0.1307. The barrier between the first two is K = 0.046 MJ/m³, to within about 0.040 from the k-points and how they are summed. K is too near its error, so which direction is easier isn't settled.", "In meV per magnetic atom, the energy along a less that along c is made of −0.065 from spin–orbit coupling in second variation with smearing, +0.011 from removing the smearing and +0.069 from the dipolar fields between the atoms (without a sample's shape). Half the change in each element's spin–orbit energy is Sr +0.010, Fe −0.118, Ga +0.047. That splits what two elements cause together equally between them, and would add up to the first part if second order were exact.", "Orbital moments are means over a site's atoms, projected on orthogonalised (Löwdin) atomic orbitals, in second variation, and positive where parallel to the atom's spin.", "The dipolar part is summed over the spin density of the run without spin–orbit coupling. It leaves out each atom's field on itself, taking an atom to be all the points that lie nearest to it. With touching spheres as the atoms, it would be +0.066 meV per magnetic atom, in place of +0.069.", "In its projected form, r²SCAN sees the spin density only along the direction that is being tested, so a tilt of the spins away from that direction has no exchange field. Symmetry lets the spins cant when they lie along some of these directions. The projected form leaves out the energy of that canting, which can exceed the whole anisotropy, and reverse its sign.", "The finest k-mesh has 5,832 points. The directions' energies are summed on it by tetrahedra, which have no smearing but converge more slowly with the k-mesh. The density, the spin and orbital moments and the elements' shares have a Gaussian smearing of 0.1 eV. The PAW data and the cutoff, of 561 eV, are the defaults of the DFT code."]}, "run_times": {"this_property": ["r²SCAN single point (12 atoms, 216 k-points, spin-polarised): 1.7 min on 8 vCPUs (Intel Xeon).", "NumPy and SciPy, dipolar sum over the spin density: 15 s on 8 vCPUs (Intel Xeon).", "r²SCAN single point with force-theorem magnetic anisotropy, continued from the converged state, 2 runs (12 atoms, 216 k-points, spin-polarised): 15 min (1,728-point k-mesh for the non-self-consistent bands) and 34 min (5,832-point k-mesh for the non-self-consistent bands) on 8 vCPUs (Intel Xeon).", "Together these used 6.8 vCPU-hours."]}}